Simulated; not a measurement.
{"formula": "YMg14Ti", "space_group": "Pm", "property": "relaxed structure and formation energy", "method": {"name": "r²SCAN", "program": "dft", "known_error": "On alloys and other crystals with few anions or none in our tests, it missed measured formation enthalpies by 0.05 eV per atom and volumes by 1.5% on average. Its competing phases and elements may have used any of our builds. Put on one zero, their energies agreed within 0.13 meV per atom in nine of ten, but about one magnetic run in fifty ended in another state."}, "notes": ["A learned potential took the relaxation's first steps, and DFT finished it. No distortion of lower symmetry was looked for, except any that an order of spins or orbitals brings, so the crystal may be unstable against one.", "The hull is built from a list of measured and predicted phases of these elements, in the same method. Most of those were relaxed by a learned potential and then loosely by DFT, which in a few left the potential's cell as it was.", "In our tests the cohesive energies of 22 transition metals missed by 0.4 eV per atom on average, and a compound carries its elements' errors in proportion.", "The states at the Fermi level are averaged over about 0.1 eV.", "A label such as Mg1 counts that element's sites, in the structure's order.", "The formation energy is relative to hcp Y (ferromagnetic in r²SCAN, unlike the real metal; the moments lower that metal by about 40 meV per Y atom), hcp Mg and ω-Ti (lower in r²SCAN than its usual form).", "r²SCAN can give a metal moments that are too large, or that the real one lacks, and can choose the wrong order."], "values": {"formation_energy_eV_per_atom": 0.027, "energy_above_hull_meV_per_atom": 53, "cohesive_energy_eV_per_atom": 2.02, "band_gap_eV": 0.0, "states_at_fermi_level_per_eV_per_atom": 0.38, "unenhanced_sommerfeld_coefficient_mJ_per_K2_per_mol_of_atoms": 0.9, "density_g_per_cm3": 2.16, "volume_Å3_per_atom": 22.95, "magnetic_order": "antiferromagnetic", "kind_of_order_is_decided_in_this_method": true, "net_moment_μB_per_formula_unit": 0.0, "dimensions_of_bonding": 3, "is_polar": true, "nearest_neighbours_Å": {"Mg–Mg": 3.0, "Mg–Ti": 3.0, "Y–Ti": 3.11}, "neighbours": {"Y": "2 Ti at 3.11 and 3.13 Å and 11 Mg at 3.22 to 3.41 Å", "Mg1": "8 Mg at 3.01 to 3.41 Å, 1 Ti at 3.03 Å and 2 Y at 3.22 and 3.32 Å", "Mg2": "8 Mg at 3.00 to 3.24 Å, 2 Ti at 3.00 and 3.43 Å and 1 Y at 3.28 Å", "Mg3 and Mg4": "11 Mg at 3.00 to 3.26 Å", "Mg5 and Mg6": "13 Mg at 3.11 to 3.52 Å", "Mg7 and Mg10": "10 Mg at 3.04 to 3.52 Å, 1 Ti at 3.13 to 3.17 Å and 1 Y at 3.39 to 3.41 Å", "Mg8 and Mg9": "10 Mg at 3.00 to 3.44 Å, 1 Y at 3.22 to 3.29 Å and 1 Ti at 3.44 to 3.48 Å [anticuboctahedron]", "Ti": "11 Mg at 3.00 to 3.48 Å and 2 Y at 3.11 and 3.13 Å"}, "lowest_mixture_of_other_formulas": [{"formula": "Mg", "share_of_atoms": 0.656}, {"formula": "Y2Mg7", "space_group": "Cmcm", "share_of_atoms": 0.281, "formation_energy_eV_per_atom": -0.092, "structure_is_by_analogy": true}, {"formula": "Ti", "share_of_atoms": 0.062}], "energy_above_that_mixture_meV_per_atom": 53}, "structure": {"cell": {"a": 6.041, "b": 9.954, "c": 6.233, "beta": 101.53}, "sites": [["Y", "1a", 0, 0, 0], ["Mg", "1a", 0.4662, 0, 0.7945], ["Mg", "1a", 0.503, 0, 0.3177], ["Mg", "1b", 0.4531, 0.5, 0.1376], ["Mg", "1b", 0.4654, 0.5, 0.6352], ["Mg", "1b", 0.9316, 0.5, 0.9712], ["Mg", "1b", 0.938, 0.5, 0.4712], ["Mg", "2c", 0.2257, 0.2571, 0.3298], ["Mg", "2c", 0.233, 0.265, 0.8217], ["Mg", "2c", 0.7109, 0.242, 0.1505], ["Mg", "2c", 0.7272, 0.2364, 0.6473], ["Ti", "1a", 0.0026, 0, 0.4988]], "relaxed_in": "r²SCAN", "before_relaxation": {"source": "a calculated one from the Alexandria database", "space_group": "Amm2", "cell": {"a": 10.372, "b": 6.333, "c": 11.337}, "sites": [["Y", "2a", 0, 0, 0], ["Mg", "2b", 0.5, 0, 0.0069], ["Mg", "2b", 0.5, 0, 0.5041], ["Mg", "4c", 0.2382, 0, 0.3464], ["Mg", "4c", 0.2559, 0, 0.8398], ["Mg", "4d", 0, 0.2468, 0.7498], ["Mg", "4e", 0.5, 0.2472, 0.2557], ["Mg", "8f", 0.2502, 0.2457, 0.5907], ["Ti", "2a", 0, 0, 0.5076]]}}, "notes_on_the_results": {"notes": ["The crystal's relaxation began in space group Amm2 with 16 atoms in the primitive cell, and didn't keep that symmetry.", "Another structure of this formula, one from the Materials Project in space group Amm2, lies 14 meV per atom above the crystal."]}, "run_times": {"relaxation_and_ground_state": ["The learned potential PET-MAD, first guess at the structure, which DFT may not use (16 atoms): 16 s on 4 vCPUs (AMD EPYC).", "r²SCAN single point, 2 runs (16 atoms): 27 s (108 k-points, light settings) and 75 s (32 k-points, spin-polarised) on 4 vCPUs (Intel Xeon).", "r²SCAN single point, 28 runs (spin-polarised): from 11 s (16 atoms, 108 k-points, light settings) to 3.5 min (32 atoms, 140 k-points) on 16 vCPUs, summing to 21 min.", "r²SCAN relaxation, 13 runs (spin-polarised): from 21 s (16 atoms, 108 k-points, 5 steps) to 6.0 min (32 atoms, 60 k-points, 8 steps) on 16 vCPUs, summing to 32 min.", "r²SCAN single point with band energies (32 atoms, 128 k-points, bands at 122 k-points, spin-polarised): 2.9 min on 16 vCPUs (AMD EPYC).", "Together these used 15 vCPU-hours."]}}